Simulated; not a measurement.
{"formula": "MgTe2O5", "space_group": "Pbcn", "property": "point defect", "of": {"defect": "O vacancy", "site": ["O", "8d", 0.1897, 0.2051, 0.1832]}, "method": {"name": "DD-RSH-CAM supercell at one k-point, with the atoms held where r²SCAN left them after a search in PBEsol, and corrected for its size", "program": "VASP 6.6.1, with our DFT code for the band gap and the permittivities, and pydefect 0.10.1 for the correction", "known_error": "Seven anion vacancies' levels were 0.2 eV from measured ones on average."}, "notes": ["Charges from +2 to 0 were calculated, in a supercell of 128 atoms whose images lie 12.9 Å apart. There, at one mean-value k-point, away from Γ, VASP relaxed nine defect structures with PBEsol, and then, with r²SCAN, the best at each charge that the defect held. A relaxation stops, often at its first step in the second functional, once it is predicted to gain under 4 meV more in the first or 8 meV in the second, and that gain is counted. One that runs out of steps may have up to 50 meV left. The size correction (after Kumagai and Oba) uses a static permittivity of 8 to 21 by axis. Of three sites it is on the one that is lowest at a charge of +2, by 0.34 and 1.41 eV in PBEsol. Its other charges were started only there, and on another site its levels may differ.", "In our tests on nine oxides of Zn, Cd or main-group metals, DD-RSH-CAM's gap was always wider than the measured one, by 0.7 eV on average. So this gap may be too wide, and levels may lie nearer one edge or both than is given.", "The remaining notes are on the crystal's structure and ground state.", "The gap in r²SCAN is typically 20 to 30% too narrow, by our tests."], "caution": "Some of these results are doubtful; see the notes after them.", "structure": {"cell": {"a": 7.291, "b": 10.697, "c": 5.988}, "sites": [["Mg", "4c", 0, 0.0574, 0.25], ["Te", "8d", 0.1347, 0.3455, 0.009], ["O", "4c", 0, 0.4372, 0.25], ["O", "8d", 0.1485, 0.066, 0.5504], ["O", "8d", 0.1897, 0.2051, 0.1832]], "relaxed_in": "r²SCAN", "starting_structure": "a measured one from the Crystallography Open Database"}, "values": {"host_band_gap_eV": 4.25, "stable_charges": [2, 0], "further_charges_may_be_stable": true, "transition_levels": [{"charges": "+2/0", "above_valence_band_eV": 1.75, "below_conduction_band_eV": 2.5}]}, "ground_state": {"method": "r²SCAN", "program": "our DFT code", "energy_above_hull_meV_per_atom": 10, "magnetic_order": "none"}, "notes_on_the_results": {"notes": ["VASP then ran DD-RSH-CAM on three of the defect's structures and on the perfect cell, with the atoms held. Those are the states that were stable in r²SCAN or might become so, and the hybrid hasn't tested any other charge. The valence-band top is the perfect cell's highest level, moved by r²SCAN's step from its k-point to the true top, and the gap of 4.3 eV is DD-RSH-CAM's by our DFT code. These values leave out spin–orbit coupling, which narrows the ground state's gap by 0.05 eV. DD-RSH-CAM's share of exact exchange falls from 100% at short range to 24% at long range, which is the inverse of the crystal's electronic permittivity, and is half way between at 0.4 Å.", "As the Fermi level rises through the gap, the defect's charge goes from +2 to 0. (+2/0) lies 1.75 eV above the valence-band top and 2.50 eV below the conduction-band bottom. It takes more than one electron at once, but there the charge +1 lies 0.10 eV higher, so near that a negative U isn't shown. No negative state was found to be stable in the gap.", "Counting from the valence-band top, the study from r²SCAN's energies, in HSE06's gap of 3.4 eV, has (+2/0) at 1.12 eV. That puts (+2/0) 2.25 eV below HSE06's conduction-band bottom.", "At a charge of +2, its nearest Te (at first 1.87 Å away) moves about 0.45 Å outwards, and its nearest Mg (at first 2.14 Å away) moves about 0.25 Å outwards. At a charge of 0, its nearest Te (at first 1.87 Å away) moves about 0.25 Å inwards, and its nearest Mg (at first 2.14 Å away) moves about 0.2 Å outwards.", "At a charge of +2, DD-RSH-CAM leaves a force of 1.7 eV/Å, net of any in the perfect cell, on an atom, so that state might gain up to some tenths of an eV by relaxing.", "No run was made at a negative charge, since the search stops where PBEsol shows no level of the defect's own for more electrons, so such a state isn't ruled out."]}, "run_times": {"this_property": ["Our DFT code, r²SCAN DFPT permittivity and Born charges with their ground state (32 atoms, 36 k-points, further k-points of its own for the field's response): 56 s on 16 vCPUs (Intel Xeon).", "Our DFT code, RPA@r²SCAN dielectric matrix at one q-point with its ground state (32 atoms, 2 k-points, 1,948 empty bands, 150 eV screening cutoff): 2.1 min on 16 vCPUs (AMD EPYC).", "Our DFT code, DD-RSH-CAM single point (32 atoms, 24 k-points): 3.3 min on 16 vCPUs (AMD EPYC).", "Our DFT code, DD-RSH-CAM's screened stand-in single point with band energies (32 atoms, 24 k-points, bands at 1 k-point): 3.8 min on 16 vCPUs (AMD EPYC).", "Our DFT code, r²SCAN single point (32 atoms, 24 k-points): 17 s on 4 vCPUs (AMD EPYC).", "Our DFT code, HSE06 single point with band energies (32 atoms, 24 k-points, bands at 1 k-point): 3.0 min on 16 vCPUs (AMD EPYC).", "Our DFT code, r²SCAN single point with band energies (32 atoms, 54 k-points, bands at 4 k-points): 11 s on 16 vCPUs (AMD EPYC).", "Our DFT code, r²SCAN DFPT Γ-point phonons, permittivity and Born charges with their ground state (32 atoms, 36 k-points, further k-points of its own for the field's response): 3.0 min on 16 vCPUs (Intel Xeon).", "pydefect, finite-size charge corrections, 10 runs: 2 to 3 s each on 4 vCPUs (AMD EPYC), summing to 24 s.", "Its runs, timed or not, include those on the perfect crystal, and the semilocal search for the defect's structures."]}}